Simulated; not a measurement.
{"formula": "OsP2", "space_group": "Pnnm", "property": "band gap under pressure", "method": {"name": "r²SCAN, from cells of slightly less and more volume with the shape and atoms relaxed, at 0 K", "program": "dft", "known_error": "In our tests of r²SCAN on nine mostly stiff crystals without moments, the gap's dE/d ln V was on average 1.0 eV from the measured one and its dE/dP 7 meV per GPa, though a soft crystal's error per GPa can be many times that."}, "notes": ["The slopes leave out spin–orbit coupling, which can change them."], "caution": "Some of these results are doubtful; see the notes after them.", "structure": {"cell": {"a": 5.101, "b": 5.909, "c": 2.943}, "sites": [["Os", "2a", 0, 0, 0], ["P", "4g", 0.1633, 0.3729, 0]], "relaxed_in": "r²SCAN", "starting_structure": "a measured one from the Crystallography Open Database"}, "values": {"gap_slope_with_pressure_meV_per_GPa": 6.5, "gap_slope_with_log_volume_eV": -1.43, "least_direct_gap_slope_with_log_volume_eV": null, "hydrostatic_bulk_modulus_GPa": 220}, "ground_state": {"method": "r²SCAN", "program": "dft", "energy_above_hull_meV_per_atom": 0, "band_gap_eV": 0.9, "band_gap_with_spin_orbit_eV": 0.87, "magnetic_order": "none"}, "notes_on_the_results": {"notes": ["With 2% less and more volume (steps of 0.02 in ln V), and the shape and atoms relaxed, the pressure changes by +4.59 and −4.19 GPa, which is a bulk modulus of 220 GPa. Each 1% of volume changes a by 0.25%, b by 0.28% and c by 0.47%.", "The r²SCAN gap changes by +28 meV when squeezed and by −30 meV when stretched, so dE/d ln V is −1.43 eV and dE/dP is 6.5 meV per GPa.", "The least direct gap changes by +50 meV when squeezed and by −58 meV when stretched. Those make no single slope. The squeezed side alone gives a dE/d ln V of −2.48 eV and the stretched side −2.91, and neither counts as a result.", "The remaining notes are on the crystal's structure and ground state.", "At its size, the gap in r²SCAN is typically 20 to 40% too narrow, by our tests, and can be under half the real one."]}, "run_times": {"this_property": ["r²SCAN relaxation in a fixed cell, 6 runs (6 atoms, 420 k-points): from 9 s (2 steps) to 14 s (3 steps) on 4 vCPUs (AMD EPYC), summing to 68 s.", "r²SCAN single point with band energies, 3 runs (6 atoms, 270 k-points): from 10 s (bands at 79 k-points) to 11 s (bands at 74 k-points) on 4 vCPUs (AMD EPYC), summing to 31 s.", "Together these used 6.6 vCPU-minutes."]}}